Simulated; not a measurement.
{"formula": "C11H19Cl2FeN2PS", "space_group": "P-1", "property": "refractive index and optical absorption", "method": {"name": "r²SCAN+rVV10 by independent particles, moved to HSE06's gap, without excitons, local fields, phonons or spin–orbit coupling", "program": "dft", "known_error": "We have no test on magnets, and in our tests on 54 other crystals with direct gaps over 1.2 eV, it missed the refractive index measured below the gap by 3% on average."}, "notes": ["The onsets share the error of HSE06's gap. In our tests on 44 magnetic insulators of 3d metals, HSE06 missed the measured gap, mostly an edge of absorption, by 0.7 eV on average, and was usually too wide.", "Coordinates of k are in the reciprocal axes of the conventional cell.", "The remaining notes are on the crystal's structure and ground state.", "Without a U, the gap in r²SCAN+rVV10 of a compound with moments on an open d shell can be several times too narrow.", "r²SCAN+rVV10 can choose the wrong magnetic order, or give one to a crystal that really has none."], "caution": "Some of these results are doubtful; see the notes after them.", "values": {"refractive_index_at_long_wavelengths": 1.68, "electronic_permittivity": 2.82, "refractive_index_at_589_nm": 1.7, "refractive_index_at_589_nm_by_polarisation": {"at 37° from c": 1.62, "at 43° from b": 1.72, "at 39° from a": 1.76}, "birefringence_at_long_wavelengths": 0.136, "birefringence_at_589_nm": 0.148, "abbe_number": 41, "onset_of_direct_absorption_at_1_per_μm_eV": 3.38, "onset_above_band_gap_eV": 0.08, "onset_of_direct_absorption_at_10_per_μm_eV": 5.88, "direct_absorption_at_589_nm_per_μm": 0, "efficiency_of_an_ideal_solar_cell_0.5_μm_thick_by_direct_absorption_percent": 0.6}, "structure": {"cell": {"a": 8.198, "b": 10.02, "c": 10.067, "alpha": 85.21, "beta": 69.88, "gamma": 82.39}, "sites": [["N", "2i", 0.0865, 0.2989, 0.2873], ["N", "2i", 0.2828, 0.4201, 0.3398], ["H", "2i", 0.038, 0.6917, 0.7166], ["H", "2i", 0.0284, 0.8726, 0.8665], ["H", "2i", 0.0366, 0.2555, 0.6356], ["H", "2i", 0.0205, 0.9624, 0.3894], ["H", "2i", 0.0485, 0.8779, 0.099], ["H", "2i", 0.1086, 0.4701, 0.6925], ["H", "2i", 0.0644, 0.2814, 0.9684], ["H", "2i", 0.1271, 0.8903, 0.6021], ["H", "2i", 0.1316, 0.4226, 0.0214], ["H", "2i", 0.158, 0.0359, 0.6723], ["H", "2i", 0.2198, 0.968, 0.9876], ["H", "2i", 0.2393, 0.3627, 0.8498], ["H", "2i", 0.2552, 0.7489, 0.4008], ["H", "2i", 0.2367, 0.883, 0.1444], ["H", "2i", 0.3643, 0.1537, 0.9436], ["H", "2i", 0.4228, 0.4113, 0.0567], ["H", "2i", 0.4465, 0.5357, 0.3854], ["H", "2i", 0.4336, 0.7393, 0.9674], ["H", "2i", 0.4718, 0.6492, 0.1148], ["Fe", "2i", 0.4577, 0.2549, 0.3644], ["C", "2i", 0.0137, 0.5355, 0.3246], ["C", "2i", 0.0586, 0.9765, 0.6658], ["C", "2i", 0.0555, 0.6549, 0.3561], ["C", "2i", 0.0548, 0.0652, 0.185], ["C", "2i", 0.1314, 0.419, 0.3162], ["C", "2i", 0.1466, 0.9422, 0.0978], ["C", "2i", 0.1778, 0.3316, 0.9604], ["C", "2i", 0.2141, 0.6576, 0.378], ["C", "2i", 0.3147, 0.2423, 0.0091], ["C", "2i", 0.3219, 0.5386, 0.3692], ["C", "2i", 0.4676, 0.3202, 0.9962], ["P", "2i", 0.2159, 0.1727, 0.1888], ["S", "2i", 0.3894, 0.0731, 0.2705], ["Cl", "2i", 0.2858, 0.6663, 0.766], ["Cl", "2i", 0.3976, 0.2266, 0.5981]], "relaxed_in": "r²SCAN+rVV10", "starting_structure": "a measured one from the Crystallography Open Database"}, "ground_state": {"method": "r²SCAN+rVV10", "program": "dft", "energy_above_hull_meV_per_atom": 127, "magnetic_order": "ferromagnetic", "kind_of_order_is_decided_in_this_method": false}, "notes_on_the_results": {"notes": ["Every transition is moved up by 2.14 eV, which makes the least direct gap 3.31 eV, as in HSE06. That is also its band gap, to within 0.02 eV.", "The transition across r²SCAN+rVV10's least direct gap, at the zone-boundary point k = (0.5, 0.5, 0.5), is forbidden or nearly so: its Kane energy 2|p|²/m is under 0.01 eV. The first transition at that point whose mean Kane energy is 1 eV or more lies 2.77 eV higher.", "Some polarisation reaches 1 per μm at 3.33 eV, but from 3.68 to 4.36 eV none does, and only at 5.62 eV do they all. The first polarisation lies at 36° from a and the last at 54° from a, 52° apart. In between, the strongest absorption falls back to 0.00 per μm, at 4.02 eV.", "Up to 10 eV, the mean ε₂, smoothed by 0.1 eV, has peaks of 2.8 at 6.9 eV and 1.9 at 8.5 eV.", "The shift exceeds the gap that it corrects, so the strength of the absorption near the edge is uncertain. Where that absorption is strong, the index is uncertain too, even at long wavelengths. In a magnet one shift for all transitions is crude, and those within an ion's own shell, which colour many such crystals, are missing.", "A weaker band lies below the main absorption, and the onset at 1 per μm may be either's.", "The remaining notes are on the crystal's structure and ground state.", "The magnetic order is undecided, since the lowest states are too close to rank with confidence."]}, "run_times": {"this_property": ["HSE06 single point with band energies (74 atoms, 12 k-points, bands at 6 k-points, spin-polarised): 1.9 min on 32 vCPUs (Intel Xeon).", "r²SCAN+rVV10 single point with independent-particle optics (74 atoms, 60 k-points, 311 bands, k·p interpolation between the k-points, spin-polarised): 9.1 min on 16 vCPUs (Intel Xeon).", "r²SCAN+rVV10 single point with independent-particle optics (74 atoms, 60 k-points, 1 k-point for the optics, 99 empty bands, spin-polarised): 6.0 min on 16 vCPUs (Intel Xeon).", "Together these used 5.1 vCPU-hours."]}}